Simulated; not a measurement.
{"formula": "C11H16Cl3N5Pd", "space_group": "P-1", "property": "point defect", "of": {"defect": "N vacancy", "site": ["N", "2i", 0.1038, 0.803, 0.4496]}, "method": {"name": "DD-RSH-CAM supercell at one k-point, with the atoms held where r²SCAN+rVV10 left them after a search in PBEsol, and corrected for its size", "program": "VASP 6.6.1, with our DFT code for the band gap and the permittivities, and pydefect 0.10.1 for the correction", "known_error": "Seven anion vacancies' levels were 0.2 eV from measured ones on average."}, "notes": ["VASP then ran DD-RSH-CAM on three of the defect's structures and on the perfect cell, with the atoms held. Those are the states that were stable in r²SCAN or might become so, and the hybrid hasn't tested any other charge. The valence-band top is the perfect cell's highest level, moved by r²SCAN's step from its k-point to the true top, and the gap of 5.8 eV is DD-RSH-CAM's by our DFT code. DD-RSH-CAM's share of exact exchange falls from 100% at short range to 32% at long range, which is the inverse of the crystal's electronic permittivity, and is half way between at 0.4 Å. Where a band edge is made of d levels whose shell isn't full, DD-RSH-CAM's gap can be far too wide: by 1 to 3 eV in the monoxides from MnO to NiO (Liu et al., 2020, J. Phys.: Condens. Matter 32, 015502). In our tests it is 0.7 eV too wide in TiO₂, whose shell is empty, and in LiCoO₂, whose cobalt has no moment, it is 6.5 eV where HSE06 gives 4.2.", "Only the nearest neighbours are listed, so longer bonds may be left out.", "The remaining notes are on the crystal's structure and ground state.", "In a crystal of molecules, the gap in r²SCAN+rVV10 was typically 35 to 45% narrower than by G₀W₀ in our tests."], "caution": "Some of these results are doubtful; see the notes after them.", "values": {"host_band_gap_eV": 5.82, "stable_charges": [1, 0, -1], "transition_levels": [{"charges": "+1/0", "above_valence_band_eV": 1.34, "below_conduction_band_eV": 4.48}, {"charges": "0/-1", "above_valence_band_eV": 4.82, "below_conduction_band_eV": 0.99}]}, "structure": {"cell": {"a": 8.2, "b": 8.446, "c": 11.504, "alpha": 79.25, "beta": 67.91, "gamma": 82.27}, "sites": [["Pd", "2i", 0.1022, 0.3167, 0.4334], ["C", "2i", 0.0083, 0.2031, 0.9653], ["C", "2i", 0.0507, 0.2225, 0.0675], ["C", "2i", 0.0933, 0.2885, 0.8464], ["C", "2i", 0.1764, 0.3273, 0.0528], ["C", "2i", 0.2137, 0.5765, 0.6358], ["C", "2i", 0.2132, 0.4005, 0.8312], ["C", "2i", 0.2547, 0.4183, 0.9352], ["C", "2i", 0.2668, 0.7812, 0.444], ["C", "2i", 0.3538, 0.8976, 0.1489], ["C", "2i", 0.378, 0.9776, 0.2492], ["C", "2i", 0.461, 0.9243, 0.8058], ["N", "2i", 0.0506, 0.5617, 0.6541], ["N", "2i", 0.1038, 0.803, 0.4496], ["N", "2i", 0.2973, 0.4944, 0.7135], ["N", "2i", 0.3174, 0.6767, 0.5346], ["N", "2i", 0.4004, 0.8562, 0.3515], ["H", "2i", -0.0138, 0.4863, 0.733], ["H", "2i", 0.088, 0.8803, 0.0228], ["H", "2i", 0.0835, 0.8863, 0.3799], ["H", "2i", 0.0711, 0.2626, 0.765], ["H", "2i", 0.2119, 0.3395, 0.1323], ["H", "2i", 0.2454, 0.8181, 0.1894], ["H", "2i", 0.2618, 0.0589, 0.2904], ["H", "2i", 0.3496, 0.5035, 0.9235], ["H", "2i", 0.3284, 0.9898, 0.0765], ["H", "2i", 0.3421, 1.0026, 0.8446], ["H", "2i", 0.4186, 0.5292, 0.7009], ["H", "2i", 0.4427, 0.6861, 0.5293], ["H", "2i", 0.4471, 0.8668, 0.733], ["H", "2i", 0.4737, 0.8241, 0.1039], ["H", "2i", 0.4732, 0.8301, 0.8817], ["H", "2i", 0.4835, 0.151, 0.6345], ["Cl", "2i", 0.0538, 0.889, 0.7851], ["Cl", "2i", 0.2847, 0.1676, 0.5342], ["Cl", "2i", 0.3294, 0.4635, 0.284]], "relaxed_in": "r²SCAN+rVV10", "starting_structure": "a measured one from the Crystallography Open Database"}, "ground_state": {"method": "r²SCAN+rVV10", "program": "our DFT code", "energy_above_hull_meV_per_atom": 199, "magnetic_order": "none"}, "notes_on_the_results": {"notes": ["Charges from +3 to −1 were calculated, in a supercell of 144 atoms whose images lie 11.0 Å apart. There, at one mean-value k-point, away from Γ, VASP relaxed ten defect structures with PBEsol, and then, with r²SCAN+rVV10, the best at each charge that the defect held. A relaxation stops, often at its first step in the second functional, once it is predicted to gain under 4 meV more in the first or 8 meV in the second, and that gain is counted. One that runs out of steps may have up to 50 meV left. The size correction (after Kumagai and Oba) uses a static permittivity of 3.1 to 4.5 by axis. Of two sites it is on the one that is lowest at a charge of +1, by 0.61 eV in PBEsol. Its other charges were started only there, and on another site its levels may differ. Of the five sites that N has, only three were calculated.", "As the Fermi level rises through the gap, the defect's charge goes from +1 to 0, then −1. (+1/0) lies 1.34 eV above the valence-band top and 4.48 eV below the conduction-band bottom. (0/−1) lies 4.82 eV above the valence-band top and 0.99 eV below the conduction-band bottom.", "Counting from the valence-band top, the study from r²SCAN+rVV10's energies, in HSE06's gap of 3.9 eV, has (+1/0) at 0.90 eV; (0/−1) at 3.24 eV. That puts (+1/0) 2.96 eV and (0/−1) 0.62 eV below HSE06's conduction-band bottom.", "At a charge of +1, one H atom nearby moves 1.4 Å, into the empty site, and then has 1 C at 1.09 Å. At a charge of 0, with one unpaired electron and 86% of the atoms' spin on one Pd, one H atom nearby moves 1.4 Å, into the empty site, and then has 1 C at 1.10 Å. At a charge of −1, one H atom nearby moves 1.4 Å, into the empty site, and then has 1 C at 1.13 Å.", "At a charge of +1, DD-RSH-CAM leaves a force of 1.2 eV/Å, net of any in the perfect cell, on an atom, so that state might gain up to some tenths of an eV by relaxing.", "It didn't settle on every site, so a lower one may have been missed.", "In the study in r²SCAN, the last electron at a charge of −1 is bound hardly more deeply, if at all, than one that traps itself in the perfect crystal, which gains 0.56 eV with its self-interaction avoided. So it may belong or pass to the host, and that charge may not be stable.", "The remaining notes are on the crystal's structure and ground state.", "Its volume ends 7% smaller than in the measured structure from which it began. The calculation leaves out thermal and zero-point expansion."]}, "run_times": {"this_property": ["Our DFT code, r²SCAN DFPT permittivity and Born charges with their ground state (72 atoms, 24 k-points, further k-points of its own for the field's response): 71 s on 16 vCPUs (Intel Xeon).", "Our DFT code, RPA@r²SCAN dielectric matrix at one q-point with its ground state (72 atoms, 1 k-point, 3,018 empty bands, 100 eV screening cutoff): 2.7 min on 16 vCPUs (Intel Xeon).", "Our DFT code, DD-RSH-CAM single point (72 atoms, 12 k-points): 5.2 min on 32 vCPUs (Intel Xeon).", "Our DFT code, DD-RSH-CAM's screened stand-in single point with band energies (72 atoms, 12 k-points, bands at 3 k-points): 6.7 min on 32 vCPUs (Intel Xeon).", "Our DFT code, r²SCAN single point, 2 runs (72 atoms): 17 s (18 k-points) and 48 s (72 k-points) on 16 vCPUs (Intel Xeon).", "Our DFT code, r²SCAN single point with band energies, 4 runs (72 atoms): from 16 s (36 k-points, bands at 4 k-points) to 73 s (18 k-points, bands at 60 k-points) on 16 vCPUs, summing to 3.2 min.", "Our DFT code, HSE06 single point with band energies (72 atoms, 12 k-points, bands at 3 k-points): 5.2 min on 32 vCPUs (Intel Xeon).", "Our DFT code, r²SCAN DFPT Γ-point phonons, permittivity and Born charges with their ground state (72 atoms, 24 k-points, further k-points of its own for the field's response): 7.3 min on 16 vCPUs (Intel Xeon).", "pydefect, finite-size charge corrections, 11 runs: 2 to 3 s each on 4 vCPUs, summing to 24 s.", "Its runs, timed or not, include those on the perfect crystal, and the semilocal search for the defect's structures."]}}